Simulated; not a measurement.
{"formula": "K3Sr3GaSb4", "space_group": "P6_3mc", "property": "electric field gradients and quadrupole couplings", "method": {"name": "r²SCAN+rVV10", "program": "dft", "known_error": "In our tests on 74 crystals, 83 quadrupole couplings of various elements lay typically 10% from the measured ones, and within 25% four times in five, though small ones can be far off."}, "notes": ["The gradients are for atoms at rest. Vzz is the tensor's principal value of largest size. A coupling is the size of eQVzz/h, for the isotope's tabulated quadrupole moment Q (Stone, IAEA, INDC(NDS)-0833, 2021). A site's number counts its element's sites in the structure's order.", "Spin–orbit coupling is left out, which can move the gradients at and beside Sb. In our tests it moved some heavy elements' by next to nothing, and Bi's in Bi₂Se₃ by over half.", "The remaining notes are on the crystal's structure and ground state.", "Without spin–orbit coupling, a narrow gap in r²SCAN+rVV10 of a compound of Sb, Te, Hg or Tl can be too wide as well as too narrow."], "caution": "Some of these results are doubtful; see the notes after them.", "structure": {"cell": {"a": 10.755, "c": 7.925}, "sites": [["K", "6c", 0.1383, 0.8617, 0], ["Sr", "6c", 0.481, 0.519, 0.3041], ["Ga", "2b", "1/3", "2/3", 0.6875], ["Sb", "2b", "1/3", "2/3", 0.0339], ["Sb", "6c", 0.1976, 0.8024, 0.576]], "relaxed_in": "r²SCAN+rVV10", "starting_structure": "a guess, made by putting other elements into another crystal's structure, and relaxing or resizing it with learned potentials"}, "values": {"sites": {"K": {"Vzz_1e21_V_per_m2": -2.43, "asymmetry": 0.85, "isotope": "39K", "quadrupole_coupling_size_MHz": 3.54, "highest_NQR_line_MHz": 1.97}, "Sr": {"Vzz_1e21_V_per_m2": -2.63, "asymmetry": 0.85, "isotope": "87Sr", "quadrupole_coupling_size_MHz": 19.4, "highest_NQR_line_MHz": 3.04}, "Ga": {"Vzz_1e21_V_per_m2": 2.15, "asymmetry": 0.0, "isotope": "69Ga", "quadrupole_coupling_size_MHz": 8.9, "highest_NQR_line_MHz": 4.45}, "Sb1": {"Vzz_1e21_V_per_m2": 13.7, "asymmetry": 0.0, "Vzz_axis": "along c (towards a neighbouring Ga)", "isotope": "121Sb", "quadrupole_coupling_size_MHz": 179, "highest_NQR_line_MHz": 53.8}, "Sb2": {"Vzz_1e21_V_per_m2": 18.2, "asymmetry": 0.08, "Vzz_axis": "towards a neighbouring Ga", "isotope": "121Sb", "quadrupole_coupling_size_MHz": 240, "highest_NQR_line_MHz": 71.8}}}, "ground_state": {"method": "r²SCAN+rVV10", "program": "dft", "energy_above_hull_meV_per_atom": 3, "magnetic_order": "none"}, "notes_on_the_results": {"notes": ["By Löwdin's projections, Sb1's p orbital along the axis of Vzz holds 1.17 electrons, and the two across it 1.44 each on average; Sb2's p orbital along the axis of Vzz holds 1.20 electrons, and the two across it 1.48 each on average. These counts move charge from anions to cations, so they compare only between sites with like neighbours, and to about 0.03 electron. In our tests such counts followed large changes of a gradient, but not always those of about 10%.", "Where the asymmetry is near 1, Vzz's sign and axis say little."]}, "run_times": {"this_property": ["r²SCAN+rVV10 single point with electric field gradients (22 atoms, 80 k-points): 28 s on 16 vCPUs (Intel Xeon).", "r²SCAN+rVV10 single point (22 atoms, 80 k-points): 44 s on 16 vCPUs (Intel Xeon).", "Together these used 19 vCPU-minutes."]}}